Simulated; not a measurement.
{"defect": "a dangling bond on Ge, backed by two Si and one Ge", "passivant": "O", "place": "0.9 Å into the Si₀.₅Ge₀.₅ from interface 1, relaxed Si₀.₅Ge₀.₅(001) under SiO₂", "stack": "SiO₂ on relaxed Si₀.₅Ge₀.₅(001)", "series": ["one dangling bond's passivants (at H106, a dangling bond on Ge, backed by two Si and one Ge) in a stack of SiO₂ on relaxed Si₀.₅Ge₀.₅(001), by the passivant"], "model": "The clean cell has 212 atoms and is 11.1 × 11.1 Å in the plane. It repeats 18 Å of Si₀.₅Ge₀.₅ and 12 Å of amorphous SiO₂, with no vacuum. In the plane the Si₀.₅Ge₀.₅ has r²SCAN's lattice constant (a = 5.550 Å). The alloy is ordered, but its atoms that bond to the film's anions are all Si, and those that bear H are Ge. Its band edges are those of a 16-atom cell, which in r²SCAN lay within 0.06 eV (about 10% of the gap) of the mean of six random 64-atom ones. The film is one small, fully bonded network of about 2.2 g/cm³, which stands in for the glass. The channel's atoms with one, two and three bonds to O number 5, 2 and 1 at interface 1, and 4, 3 and 2 at interface 2. The cell is one of 48 networks that were annealed by switching bonds under a model of springs, with four H atoms on chosen sorts of site. The learned potential PET-MAD relaxed the lowest, and r²SCAN chose among eight for a low energy, a clean gap, a small field in the channel and a usual density. The cell was aged until 47 anneals and pushes with PET-MAD proposed nothing that r²SCAN put 0.01 eV lower. r²SCAN then relaxed its atoms and its period. A real interface has many local structures, and this is only one.", "method": "Plane-wave PAW DFT in our DFT code, with waves that fade out about a cutoff of 510 eV and end at 561, the one k-point (¼, ¼, ¼) and 0.01 eV of Gaussian smearing. The meta-GGA r²SCAN and the screened hybrid HSE06 each relaxed all the atoms, at a fixed lattice. The learned potential PET-MAD, which knows no charge, relaxed 10 starts of the bare defect and 44 with the passivant, and proposed their forms. Rough neutral single points, and then the relaxed states' orbitals, suggested which charges could be stable with the Fermi level between about -1.6 and 2.5 eV on HSE06's scale below. No charge past ±4 was tried, nor past ±2 in a cell that differs from the clean one only by an O atom or an added H. r²SCAN relaxed the likeliest forms, and any that were built by rule, with the charge +3, +2, +1, 0 or −1 when bare and +1, 0 or −1 with the passivant. In each charge that the passivated one held, it also relaxed any new form among the lowest two that another learned potential found from those forms and 32 or more distortions. For the passivated defect that search had two rounds, whose starts and forms are counted together, repeats included. The second had more and other distortions, and handed up to twice as many forms to r²SCAN. HSE06 relaxed the lowest of them, and further starts. Each charge's lowest state was then solved again with a free spin and a search for lower electronic states. A charge counts only if it stays at the defect, and its periodic images are removed by this study's own solution of Komsa and Pasquarello's model for layered dielectrics. The single points are only of the charges that HSE06 holds. So small a cell can't show a shallow level. A layer's band edges are calculated apart, in the same functional on a k-mesh, and lined up by the potential at its inner atoms. They are the bulk material's, and lack a thin layer's confinement, though a monolayer's are those of the lone sheet. A crystal's have r²SCAN's shift from spin–orbit coupling, which nothing else has, and a glass's lie in the tails of its bands. No energy has vibrations or temperature.", "known_errors": "Against 10 measured activation energies of H₂'s reaction with dangling bonds and of the H's loss, with zero-point terms, HSE06 was 0.35 eV off on average (16% of their size). That missed our marks, but beat predicting no change between like cases. The others' mean misses were: HISS 0.36 eV (17%), r²SCAN 0.39 eV (18%). At the Si and Ge of a channel, its barriers counted from H₂ in the gas were on average 0.33 eV too low (21%), and its energies to free an H atom 0.48 eV too high (18%). Some of the measured barriers count from H₂ dissolved in the oxide, which could move that first error by 0.1 eV (6%) either way. Those are all in Si, SiGe, SiC or SiO₂, and no other material's, passivant's or step's energy was checked. r²SCAN's anharmonic X–H stretches were on average 2.6% from 12 measured ones, some of them on free surfaces. That failed our check, as it did no better between like cases than predicting no change. Against 10 measured levels of dangling bonds at Si and SiC under SiO₂, HSE06 was 0.58 eV off on average (28% of the gap). That failed our check, as it did no better between like cases than predicting no change. On Si its +1/0 levels were on average 0.31 eV too low (28%), and its 0/−1 levels 0.13 eV too high (12%). On SiC those of a C adatom over a second-layer C, which may not be the measured centre, were 2.01 eV too high (62%). Against 46 measured levels of main-group defects in bulk crystals, placed in the middle of such stacks' channels, HSE06 gave a value for 43, and was 0.13 eV off on average (7% of the gap). That missed our marks, but beat predicting no change between like cases. Against 24 measured levels of transition metals placed likewise, HSE06 was 0.18 eV off on average (13% of the gap). That passed our check. Against 9 measured levels in insulators, which are less surely assigned, HSE06 gave a value for 7, and was 0.54 eV off on average (8% of the insulator's calculated gap), mostly too low. That missed our marks, but beat predicting no change between like cases. Against 36 measured valence offsets at insulators, HSE06 was 0.73 eV off on average (36% of their size), mostly too low. That missed our marks, but beat predicting no change between like cases. HSE06's isotropic hyperfine couplings were a median of 22% from 9 measured ones. That missed our marks, but beat predicting no change between like cases. This stack's HSE06 barrier for electrons from Si₀.₅Ge₀.₅ into amorphous SiO₂, as a mean over its interfaces, is 0.82 eV (27%) under one laboratory's measurement. A 4×4 k-mesh moved r²SCAN's formation energies of seven defects by up to 0.03 eV (about 1%) in a stack on Si that is 12 Å wide, and a Si vacancy's by 0.18 eV (about 5%) in one of 11 Å. The search for forms had one round unless the method says two, and it can miss a lower one, above all in a glass. After one round, a harder search put some charge over 0.1 eV lower in r²SCAN in 18 of 70 random defects, by 0.55 eV on average (19% of those formation energies) and up to 1.3. After two, a third round did so in 8 of 50 others, by 0.47 eV on average (23% of those formation energies) and up to 1.0. A state with fewer than two unpaired electrons had our DFT code's light search for lower electronic states, and its standard one lowered none of 180 such states. In 139 defects, VASP's r²SCAN levels on the same structures differed by 0.02 eV on average (0.8% of the first layer's HSE06 gap). In 73 cases drawn at random, a wider search from another seed found a passivated form over 0.1 eV lower in r²SCAN for 21, by up to 3.44 eV (74% of its binding energy). In 69 cases, VASP's r²SCAN binding energy on the same structures differed by 0.03 eV on average (0.5%).", "notes": ["The stack was built round an H atom at this site, so a larger passivant may have less room than one that was there as the insulator grew.", "In each charge the search preferred forms in which the passivant stays as a cap on that atom. One with other bonds can be lower.", "In HSE06 the passivant isn't only a cap, as it also bonds to other atoms: in charge +1, 0 and −1, Si97. Such a charge's energies aren't those of one bond.", "Bare: At a level outside the gap of Si₀.₅Ge₀.₅, one of the two charges would in time give its carrier to those bands. It stays at the defect here, since this thin cell's gap is wider or its own atoms hold it.", "With the passivant: In HSE06's charge +1, 0 and −1 the defect's rebonding has left Ge100 short of a bond, about 6 Å away and 1.3 Å into the Si₀.₅Ge₀.₅ from interface 1, relaxed Si₀.₅Ge₀.₅(001) under SiO₂. In charge 0 an unpaired electron is centred there. A carrier on such an atom counts as staying at the defect, but the place given and the model of the images don't follow it there. "], "conventions": "Edges, levels and orbitals count from each functional's own valence edge of Si₀.₅Ge₀.₅, where that layer comes nearest to the bare defect. A built-in field makes that edge vary with depth, which moves any energy that changes the charge. A binding energy is what it takes to remove the passivant, and a reaction energy is negative where passivation gives energy off. An energy at an edge or at mid-gap has the Fermi level there in Si₀.₅Ge₀.₅, and each defect in its lowest held charge. Atoms keep their numbers in the clean stack, added ones follow those, and z runs across the layers. Each near atom is at its periodic image nearest the defect, so a bond may cross the cell's edge. An IAO charge is an atom's charge in our DFT code's intrinsic atomic orbitals.", "band_edges_eV": {"HSE06": {"Si₀.₅Ge₀.₅": {"valence": 0.0, "conduction": 0.93}, "amorphous SiO₂": {"valence": -4.28, "conduction": 3.19}}, "HISS": {"Si₀.₅Ge₀.₅": {"valence": 0.0, "conduction": 1.18}, "amorphous SiO₂": {"valence": -4.83, "conduction": 3.71}}, "TASK": {"Si₀.₅Ge₀.₅": {"valence": 0.0, "conduction": 0.9}, "amorphous SiO₂": {"valence": -4.03, "conduction": 4.47}}, "r²SCAN": {"Si₀.₅Ge₀.₅": {"valence": 0.0, "conduction": 0.6}, "amorphous SiO₂": {"valence": -3.65, "conduction": 2.71}}, "G₀W₀ from HSE06, in the bulk crystal, on HSE06's scale, with no like correction to the defect's levels": {"known_error": "G₀W₀'s edges aren't shown to be better than the hybrids'. It has no vertex terms or vibrations, its gap of Si is 1.41 eV, or 26% over the 1.12 measured at room temperature, and a start from r²SCAN made seven crystals' gaps 6 to 15% narrower.", "Si₀.₅Ge₀.₅": {"valence": -0.55, "conduction": 0.62}}}, "binding_energy_eV": {"against a free O atom": {"with both in charge +1": {"HSE06": 6.5, "HISS": 6.6}, "with both in charge 0": {"HSE06": 6.05, "HISS": 6.13, "r²SCAN": 6.36}, "with both in charge −1": {"HSE06": 5.58, "HISS": 5.65, "r²SCAN": 5.89}, "at the valence edge": {"HSE06": 6.1, "HISS": 6.28, "r²SCAN": 6.36}, "at mid-gap": {"HSE06": 5.89, "HISS": 6.13, "r²SCAN": 6.15}, "at the conduction edge": {"HSE06": 5.58, "HISS": 5.65, "r²SCAN": 5.89}}}, "reaction_energy_at_mid-gap_eV": {"exchanging atoms with O₂ molecules": {"HSE06": -3.17, "HISS": -3.6, "r²SCAN": -3.32}, "from H₂O, giving off H₂": {"HSE06": -0.55, "HISS": -0.84, "r²SCAN": -0.84}}, "effect on the gap of Si₀.₅Ge₀.₅": {"bare, it has a deep level in the gap; with the passivant, it has a deep level in the gap": ["HSE06", "HISS", "TASK", "r²SCAN"]}, "lowest_held_charges_as_the_Fermi_level_rises_through_that_gap": {"bare": {"HSE06": ["0", "−1"], "HISS": ["0", "−1"], "TASK": ["0", "−1"], "r²SCAN": ["0", "−1"]}, "passivated": {"HSE06": ["+1", "0", "−1"], "HISS": ["+1", "0", "−1"], "TASK": ["0", "−1"], "r²SCAN": ["0", "−1"]}}, "charge_transition_levels_eV": {"bare": {"+1/0": {"HSE06": -0.4, "HISS": -0.32, "TASK": -0.67}, "0/−1": {"HSE06": 0.3, "HISS": 0.6, "TASK": 0.15, "r²SCAN": 0.09}}, "passivated": {"+1/0": {"HSE06": 0.05, "HISS": 0.15, "TASK": -0.24, "r²SCAN": -0.17}, "0/−1": {"HSE06": 0.77, "HISS": 1.07, "TASK": 0.75, "r²SCAN": 0.55}}}, "agreement_of_the_functionals": {"spread_of_the_binding_energy_at_mid-gap": "0.26 eV, or 4% of HSE06's binding energy", "all_give_the_reaction_with_the_elements_one_sign": true}, "bare_at_mid-gap_in_HSE06": [{"charge": "−1", "net_spin_moment_mu_B": 0, "atoms": [{"atom": "Ge102", "bonds_angstrom": {"Si105": 2.451, "Si94": 2.457, "Ge91": 2.526}, "bond_angles_degrees": [95.3, 95.3, 102.4], "iao_charge": -0.31, "iao_charge_in_the_clean_stack": -0.05}], "largest_move_of_a_host_atom_angstrom": {"within 5 Å": 0.46, "beyond": 0.05}, "localised_orbitals": [{"eV": -0.18, "spin": "both", "filling": 1.0, "share_on_the_near_atoms": 0.66, "largest_shares": {"Ge102": 0.39, "Si94": 0.08}}], "included_correction_for_periodic_images_eV": 0.05}], "passivated_in_HSE06": [{"charge": "+1", "net_spin_moment_mu_B": 0, "atoms": [{"atom": "O213", "bonds_angstrom": {"Si97": 1.623, "Ge102": 1.815}, "bond_angles_degrees": [144.5], "iao_charge": -0.84}, {"atom": "Ge102", "bonds_angstrom": {"O213": 1.815, "Si94": 2.428, "Si105": 2.431, "Ge91": 2.489}, "bond_angles_degrees": [105.1, 105.3, 106.6, 106.9, 113.6, 118.6], "iao_charge": 0.38, "iao_charge_in_the_clean_stack": -0.05}, {"atom": "Si97", "bonds_angstrom": {"O213": 1.623, "O195": 1.67, "Ge89": 2.375, "Si90": 2.411}, "bond_angles_degrees": [105.0, 108.8, 108.9, 109.5, 112.0, 112.4], "iao_charge": 1.08, "iao_charge_in_the_clean_stack": 0.59}, {"atom": "Ge100", "bonds_angstrom": {"H107": 1.521, "Si92": 2.363, "Ge93": 2.421}, "bond_angles_degrees": [114.5, 121.8, 123.3], "iao_charge": 0.4, "iao_charge_in_the_clean_stack": 0.01}], "new_bonds_angstrom": {"Si97–O213": 1.62, "Ge102–O213": 1.81}, "broken_bonds_angstrom": {"Si97–Ge100": 4.24}, "largest_move_of_a_host_atom_angstrom": {"within 5 Å": 1.3, "beyond": 0.53}, "included_correction_for_periodic_images_eV": 0.03}, {"charge": "0", "net_spin_moment_mu_B": 1, "atoms": [{"atom": "O213", "bonds_angstrom": {"Si97": 1.626, "Ge102": 1.81}, "bond_angles_degrees": [145.5], "iao_charge": -0.85}, {"atom": "Ge102", "bonds_angstrom": {"O213": 1.81, "Si105": 2.423, "Si94": 2.429, "Ge91": 2.491}, "bond_angles_degrees": [104.7, 105.9, 106.8, 107.6, 113.2, 118.1], "iao_charge": 0.38, "iao_charge_in_the_clean_stack": -0.05}, {"atom": "Ge100", "bonds_angstrom": {"H107": 1.52, "Si92": 2.336, "Ge93": 2.422}, "bond_angles_degrees": [113.4, 119.4, 120.2], "iao_charge": 0.04, "iao_charge_in_the_clean_stack": 0.01}, {"atom": "Si97", "bonds_angstrom": {"O213": 1.626, "O195": 1.667, "Ge89": 2.378, "Si90": 2.413}, "bond_angles_degrees": [106.8, 108.2, 108.8, 109.1, 109.9, 114.0], "iao_charge": 1.08, "iao_charge_in_the_clean_stack": 0.59}], "new_bonds_angstrom": {"Si97–O213": 1.63, "Ge102–O213": 1.81}, "broken_bonds_angstrom": {"Si97–Ge100": 3.92}, "largest_move_of_a_host_atom_angstrom": {"within 5 Å": 1.27, "beyond": 0.25}, "hirshfeld_spins": {"Ge100": 0.54}, "hyperfine_couplings_MHz": [{"atom": "Ge100", "isotope": "Ge-73", "isotropic": -103.2, "principal_values": [-162.2, -74.0, -73.5]}, {"atom": "Si87", "isotope": "Si-29", "isotropic": -29.8, "principal_values": [-37.0, -26.5, -26.0]}, {"atom": "Ge84", "isotope": "Ge-73", "isotropic": -28.7, "principal_values": [-32.7, -27.0, -26.4]}, {"atom": "O195", "isotope": "O-17", "isotropic": -16.3, "principal_values": [-22.9, -13.0, -13.0]}], "localised_orbitals": [{"eV": -0.17, "spin": "up", "filling": 1.0, "share_on_the_near_atoms": 0.62, "largest_shares": {"Ge100": 0.4}}], "included_correction_for_periodic_images_eV": 0.0, "near_atoms_angstrom": {"Ge102": [-0.6, 0.64, -0.23], "O213": [0.6, -0.64, 0.23], "Si97": [1.71, -1.69, -0.31], "Si94": [-2.18, -0.43, -1.72], "Ge91": [0.65, 2.34, -1.55], "Si105": [-1.66, 1.9, 1.55], "O158": [1.51, 1.72, 2.05], "O212": [-2.16, -2.48, 0.64], "O195": [2.35, -2.56, 0.96], "O155": [2.97, -0.43, 2.14], "Si90": [3.35, -0.47, -1.59], "Ge89": [0.63, -3.27, -1.74], "O209": [-0.67, 3.04, 2.16], "O143": [-2.71, 2.66, 0.58], "Si101": [-3.36, -1.85, -0.31], "Si133": [3.01, 1.15, 2.14], "O150": [-2.45, 1.21, 2.78], "O178": [-0.66, -2.77, 2.83], "Si117": [3.48, -1.93, 1.94], "Ge93": [-4.78, -3.29, -1.63], "Si92": [3.21, 5.11, -1.71], "Ge100": [4.5, -4.44, -0.53], "H107": [4.59, -4.74, 0.96]}}, {"charge": "−1", "net_spin_moment_mu_B": 0, "atoms": [{"atom": "O213", "bonds_angstrom": {"Si97": 1.635, "Ge102": 1.805}, "bond_angles_degrees": [147.2], "iao_charge": -0.85}, {"atom": "Ge102", "bonds_angstrom": {"O213": 1.805, "Si105": 2.431, "Si94": 2.432, "Ge91": 2.493}, "bond_angles_degrees": [104.0, 106.2, 106.3, 108.7, 113.1, 118.0], "iao_charge": 0.38, "iao_charge_in_the_clean_stack": -0.05}, {"atom": "Si97", "bonds_angstrom": {"O213": 1.635, "O195": 1.673, "Ge89": 2.379, "Si90": 2.412}, "bond_angles_degrees": [105.7, 107.3, 107.6, 108.4, 110.3, 117.2], "iao_charge": 1.05, "iao_charge_in_the_clean_stack": 0.59}, {"atom": "Ge100", "bonds_angstrom": {"H107": 1.551, "Si92": 2.364, "Ge93": 2.468}, "bond_angles_degrees": [100.9, 106.5, 109.7], "iao_charge": -0.18, "iao_charge_in_the_clean_stack": 0.01}], "new_bonds_angstrom": {"Si97–O213": 1.64, "Ge102–O213": 1.81}, "broken_bonds_angstrom": {"Si97–Ge100": 3.4}, "largest_move_of_a_host_atom_angstrom": {"within 5 Å": 1.25, "beyond": 0.28}, "included_correction_for_periodic_images_eV": 0.03}], "binding_energy_in_a_second_code_eV": {"about": "r²SCAN single points on the same structures, against a free O atom, with both cells in charge 0 and no correction for their images.", "VASP 6.6.1": 6.32, "our DFT code": 6.36}, "run_times": ["r²SCAN relaxation in our DFT code, 10 runs (211 to 212 atoms): 49 to 766 s each on 16 vCPUs (AMD EPYC, Intel Xeon).", "search of the defect's forms with the learned potential PET-MAD, 3 runs (211 to 212 atoms): 143 to 261 s each on 16 vCPUs (AMD EPYC, Intel Xeon).", "r²SCAN single point with a search for lower states in our DFT code, 7 runs (211 to 212 atoms): 142 to 864 s each on 16 vCPUs (AMD EPYC, Intel Xeon).", "r²SCAN rough single points on the proposed forms in our DFT code, 3 runs (211 to 212 atoms): 65 to 122 s each on 16 vCPUs (AMD EPYC, AMD EPYC 9755).", "HSE06 relaxation in our DFT code, 4 runs (211 to 212 atoms): 351 to 678 s each on 16 vCPUs (AMD EPYC, Intel Xeon).", "HSE06 single point with a search for lower states in our DFT code, 4 runs (212 atoms): 33 to 37 s each on one H100.", "HSE06 single point with a search for lower states in our DFT code, 3 runs (211 atoms): 493 to 1,040 s each on 32 vCPUs (AMD EPYC, Intel Xeon).", "HISS single point with a search for lower states in our DFT code, 4 runs (211 to 212 atoms): 46 to 56 s each on one H200.", "TASK single point with a search for lower states in our DFT code, 4 runs (211 to 212 atoms): 108 to 327 s each on 16 vCPUs (AMD EPYC, Intel Xeon).", "r²SCAN relaxation in our DFT code, 5 runs (212 atoms): 12 to 16 s each on one H100.", "relaxations with a learned potential, and not DFT, 4 runs (212 atoms): 7 to 10 s each on one shared H100.", "r²SCAN single point with a search for lower states in our DFT code, 3 runs (212 atoms): 12 to 15 s each on one H100.", "HSE06 relaxation in our DFT code, 3 runs (212 atoms): 16 to 23 s each on one H100.", "HISS single point with a search for lower states in our DFT code, 3 runs (212 atoms): 47 to 49 s each on one H100.", "TASK single point with a search for lower states in our DFT code, 3 runs (212 atoms): 12 to 16 s each on one H100."]}